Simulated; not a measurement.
{"formula": "RbMnZrSe3", "space_group": "Cmcm", "property": "magnetic ground state among collinear orders", "method": {"name": "r²SCAN+rVV10", "program": "dft", "known_error": "On metals of V to Ni other than oxides and halides in our tests, it told rightly whether a magnet has a net moment or is an antiferromagnet in 82 of 96, made strong magnets' net moments 14% too large on average, and gave moments to 13 of 22 that have no magnetic order. Its competing phases and elements may have used any of our builds. Put on one zero, their energies agreed within 0.13 meV per atom in nine of ten, but about one magnetic run in fifty ended in another state."}, "notes": ["The moments are spins alone, and a site's is that within a sphere whose radius is about 0.4 of its atom's shortest bond.", "A label such as Se1 counts that element's sites, in the structure's order.", "Without a U, r²SCAN+rVV10 can turn an insulating sulfide or selenide with moments into a metal, as r²SCAN did GaV₄S₈ in our tests, though most such metals had no gap in HSE06 either.", "r²SCAN+rVV10 can give a metal moments that are too large, or that the real one lacks, and can choose the wrong order."], "caution": "Some of these results are doubtful; see the notes after them.", "values": {"magnetic_order": "ferrimagnetic", "kind_of_order_is_decided_in_this_method": false, "net_moment_μB_per_formula_unit": 4.0, "magnetisation_T": 0.3, "site_moments_μB": {"Mn": 3.9, "Zr": -0.3, "Se1": 0.05, "Se2": 0.03}, "spin_polarisation_at_fermi_level_percent": -100, "whole_band_gap_of_the_insulating_spin_eV": 0.93, "list_of_orders": [{"order": "parallel spins on Mn with Zr opposed", "energy_meV_per_magnetic_atom": 0}, {"order": "spins opposed in none of the Mn–Mn pairs at 3.96 Å, none at 5.30 Å and all at 7.86 Å", "energy_meV_per_magnetic_atom": 0.1}, {"order": "spins opposed in all of the Mn–Mn pairs at 3.96 Å, all at 5.30 Å and half at 7.86 Å", "energy_meV_per_magnetic_atom": 45}, {"order": "spins opposed in none of the Mn–Mn pairs at 3.96 Å, half at 5.30 Å and none at 7.86 Å", "energy_meV_per_magnetic_atom": 76}]}, "structure": {"cell": {"a": 3.957, "b": 15.204, "c": 10.339}, "sites": [["Rb", "4c", 0, 0.2566, 0.25], ["Mn", "4c", 0, 0.5383, 0.25], ["Zr", "4a", 0, 0, 0], ["Se", "4c", 0, 0.9383, 0.25], ["Se", "8f", 0, 0.3772, 0.5478]], "relaxed_in": "r²SCAN+rVV10", "starting_structure": "a calculated one from the Alexandria database"}, "ground_state": {"method": "r²SCAN+rVV10", "program": "dft", "energy_above_hull_meV_per_atom": 14}, "notes_on_the_results": {"notes": ["By their coarse meshes of k-points, the list's energies can be several meV off.", "The polarisation is averaged over about 0.1 eV, and is negative since it favours the minority spin.", "The magnetic order is undecided, since the lowest states are too close to rank with confidence. One of them has opposed spins and no net moment, and the values are for another. The pairs that Se bridges at over 140° are Zr–Se–Zr at 5.17 Å (140°), all parallel.", "This is the lowest state found from 11 collinear starts. The list's distances and energies, per Mn, are from rougher runs with fewer k-points, on the structure relaxed from parallel spins. With the full k-points, and relaxed only where that promised a gain, the best other state whose large spins aren't parallel lies 0.1 meV per Mn higher. The list leaves out further states, from +76 up.", "It is a half-metal, with its gap in the majority spin."]}}